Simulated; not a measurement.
{"formula": "YOF", "space_group": "F-43m", "property": "second-order optical susceptibility", "method": {"name": "r²SCAN perturbation theory to third order, for the electrons at low frequency with the ions held", "program": "The DFT code, with our own scripts for the figures over directions", "known_error": "In our tests on 17 crystals with gaps over 1.5 eV in r²SCAN, a main entry was typically 15% from the one measured with infrared light and at worst 3 times it, in NaNO₂, and small entries were far rougher."}, "notes": ["The response has local fields but no excitons, and keeps r²SCAN's own gap, which is about 6.3 eV on its k-mesh, though a mesh can miss the band edges.", "d is half of χ⁽²⁾, in Voigt's notation with x, y and z along a, b and c. Symmetry, and Kleinman's at low frequency, gives the entries that aren't listed, and all change sign in the inverted crystal.", "A powder's d is Kurtz and Perry's root mean square over orientations, which ignores phase matching. The largest d is a size, without its sign.", "Miller's ratio is the powder's d over the cube of the mean linear susceptibility.", "A direction in square brackets is a lattice vector's.", "The remaining notes are on the crystal's structure and ground state.", "The gap in r²SCAN is typically 20 to 30% too narrow, by our tests."], "structure": {"cell": {"a": 5.382}, "sites": [["Y", "4a", 0, 0, 0], ["O", "4c", 0.25, 0.25, 0.25], ["F", "4d", 0.75, 0.75, 0.75]], "relaxed_in": "r²SCAN", "starting_structure": "a calculated one from the Materials Project"}, "values": {"powder_d_pm_per_V": 4.89, "largest_d_with_pump_and_harmonic_polarised_alike_pm_per_V": 6.69, "light_polarised_for_that_d": "along [111]", "d_pm_per_V": {"d14": 5.79}, "refractive_index": 1.826, "miller_ratio_pm_per_V": 0.385}, "measured": ["Measured on YOF (orthorhombic): refractive index 1.76 (at 589 nm)."], "ground_state": {"method": "r²SCAN", "program": "dft", "energy_above_hull_meV_per_atom": 47, "magnetic_order": "none"}, "notes_on_the_results": {"notes": ["The remaining notes are on the crystal's structure and ground state.", "The crystal lies 47 meV per atom above another structure of this formula, a measured one (COD 2106385) in space group R-3m."]}, "run_times": {"this_property": ["r²SCAN DFPT Raman tensors and χ⁽²⁾ with their ground state (3 atoms, 4×4×4 k-mesh, 5×5×5 k-mesh for the density and further k-points of its own for the field's response): 9 s on 16 vCPUs (AMD EPYC)."]}}